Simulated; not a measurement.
{"fragment": "CH3C(CH2)N", "formula": "C3H5N", "face": "Ni(111)", "about": "Part of a network of reactions for the thermal atomic layer deposition of Ni on itself. The slab was cut from the crystal at rev-vdW-DF2's lattice (a = 3.497 Å), and is 6.1 Å thick, with its lowest 50% of atoms held. It's a magnet in rev-vdW-DF2, with up to 0.7 μB on an atom, and the learned potentials that proposed its structures take no spin. In rev-vdW-DF2's tests of this slab with Cl, CO and an adatom, a finer k-mesh than the energies' moved an energy of adsorption by up to 0.01 eV (0.8%), a wider cell (where the site was the same) by 0.007 eV (0.4%), and more held layers by 0.01 eV (0.6%), where the percentages are of those energies' mean size. r²SCAN+rVV10 makes the clean slab a stronger magnet than rev-vdW-DF2 does (0.81 μB an atom against 0.65), and can stand apart on it: counted from CH₄ and H₂, it puts a C atom 0.48 eV higher, against at most 0.13 on the pure metals without spin.", "method": "Plane-wave PAW DFT. rev-vdW-DF2 made the structures and vibrations, from starts that learned potentials proposed, and r²SCAN+rVV10, optB88-vdW and RPBE are single points on those structures. optB88-vdW is close kin to rev-vdW-DF2, so their agreement shows little, and RPBE has no dispersion, so it binds large fragments too weakly. A star marks what is adsorbed. Each fragment is alone in its cell on a clean face, where a film that grows is crowded and rough. Energies are electronic, with no zero-point energy unless they say so. The slab is Ni64, with its lowest 32 atoms held, in a cell of 0.85 nm² by 22.5 Å, with a dipole correction. Its k-mesh is 2×2 shifted for structures and 3×3 shifted for energies, which are extrapolated from a Gaussian smearing of 0.2 eV. Each energy had a search for lower electronic states. rev-vdW-DF2's also tested for a magnet, and the other methods have spin only where it found one. Free molecules and solids were relaxed in rev-vdW-DF2 too, in cells and meshes of their own, and each method has one cutoff for them and the slab. Atoms count as bonded within 1.22 times the sum of their covalent radii plus 0.1 Å, and hollows of different stacking aren't told apart. Wavenumbers are with the slab held still, so by the reduced mass the stretch of a bond to one of its atoms is too low, by up to about half where that atom is much the lighter.", "search": "The learned potential PET-MAD relaxed 112 starts, which were made by docking it at random sites. It then tried 64 changes to the lowest. Another learned potential relaxed 144 more starts. DFT relaxed 4 of the proposed structures.", "known_errors": ["Against 9 binding energies of H, O and small molecules on Ru, Rh and Ir, derived from measurements, the mean absolute error was 0.33 eV (29% of the mean size) in rev-vdW-DF2, 0.49 (43%) in r²SCAN+rVV10, 0.33 (29%) in optB88-vdW and 0.29 (25%) in RPBE. In rev-vdW-DF2, all of them were too strong. RPBE's error is mostly that of NH₃ and two alkanes, which it binds too weakly or not at all. In rev-vdW-DF2, 7 differences between them of over 0.2 eV (0.61 on average) were 25% off, and 100% had the right sign. So rev-vdW-DF2 missed our pass mark (0.2 eV and 25%, with differences under 50% off and 85% right in sign). Trends between faces are barely tested. No measured case had a halogen, a precursor or a large ligand, or was on Mo or a compound.", "A random 75 early fragments were searched again, about three times as hard and from another seed. In rev-vdW-DF2 that found a state over 0.1 eV lower (3% of a mean formation energy) in 6 of them, by at most 0.8 eV. The larger ones among them had had about 50 to 65 starts on PET-MAD, where later ones have 112."], "first_starts_that_became_something_else_on_PET-MAD": {"cyclo[C(CH3)CH2N]*": 2}, "formation_energy_eV": {"reaction": "3 CH4(g) + NH3(g) → CH3C(CH2)N* + 5 H2(g)", "rev-vdW-DF2": 2.41, "r²SCAN+rVV10": 2.73, "optB88-vdW": 2.38, "RPBE": 3.99, "range": "1.61 eV, 56% of their mean size (0.35 eV without RPBE)", "signs": "agree"}, "in_rev-vdW-DF2": {"bonded": "C to 1 Ni (×2); N to 3 Ni", "bonds_to_the_slab_Å": {"C1–Ni(s)": [1.99], "C4–Ni(s)": [2.09], "N9–Ni(s)": [1.84, 1.85, 1.95]}, "own_bonds_Å": {"C1–H2": 1.1, "C1–H3": 1.1, "C1–C4": 1.48, "C4–C5": 1.5, "C5–H6": 1.1, "C5–H7": 1.1, "C5–H8": 1.1, "C4–N9": 1.36}, "bader_charge_e": -0.64, "bader_charges_e": {"C1": -0.15, "H2": 0.05, "H3": 0.03, "C4": 0.4, "C5": 0.03, "H6": 0.02, "H7": 0.03, "H8": 0.03, "N9": -1.06}, "work_function_eV": {"clean": 5.33, "with_it": 4.56}, "d_band_centre_of_the_bonded_atoms_when_clean_eV": -1.46, "moment_of_the_cell_μB": {"clean": 41.45, "with_it": 40.1}, "largest_move_of_a_slab_atom_Å": 0.17, "wavenumbers_cm-1": "94 123 179 196 282 325 342 479 498 530 616 831 898 955 983 1049 1207 1304 1343 1379 1413 1421 2922 2925 2990 3024 3027", "poses_and_their_eV_above_it_on_the_structures_mesh": [["C to 1 Ni (×2); N to 3 Ni", 0.0], ["C to 2 Ni; C to 1 Ni; N to 3 Ni", 0.0], ["C to 1 Ni (×2); N to 3 Ni", 0.09], ["C to 2 Ni; C to 1 Ni; N to 3 Ni", 0.12]], "structure_Å": "C1 0.00 0.00 2.05; H2 1.05 0.15 2.34; H3 -0.68 0.63 2.64; C4 -0.40 -1.42 2.02; C5 -1.35 -1.98 3.04; H6 -0.85 -2.01 4.03; H7 -1.66 -3.00 2.77; H8 -2.24 -1.34 3.13; N9 0.33 -2.25 1.22; Ni(s) 0.22 0.60 0.16; Ni(s) -1.05 -1.52 0.04; Ni(s) 1.55 -1.56 0.02; Ni(s) 0.24 -3.74 0.14"}, "run_times": ["a search for a fragment's poses with the learned potential PET-MAD (73 atoms): 662 s on 16 vCPUs (Intel Xeon).", "relaxations with a learned potential, and not DFT (73 atoms): 23 s on one shared H100.", "rev-vdW-DF2 relaxation of a slab, 5 runs (64 to 73 atoms): 78 to 630 s each on 16 vCPUs (AMD EPYC, Intel Xeon).", "rev-vdW-DF2 single point on a slab, with a search for lower electronic states, 4 runs (64 to 73 atoms): 145 to 408 s each on 16 vCPUs (AMD EPYC, Intel Xeon).", "r²SCAN+rVV10 single point on a slab, with a search for lower electronic states, 2 runs (64 to 73 atoms): 550 to 628 s each on 16 vCPUs (Intel Xeon).", "optB88-vdW single point on a slab, with a search for lower electronic states, 2 runs (64 to 73 atoms): 158 to 258 s each on 16 vCPUs (AMD EPYC, Intel Xeon).", "RPBE single point on a slab, with a search for lower electronic states, 2 runs (64 to 73 atoms): 306 to 316 s each on 16 vCPUs (AMD EPYC, Intel Xeon).", "rev-vdW-DF2 force constants of an adsorbate by finite differences in the DFT code, 2 runs (73 atoms): 524 to 728 s each on 16 vCPUs (AMD EPYC)."]}